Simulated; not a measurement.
{"formula": "La2Zn15In2", "space_group": "R-3m", "property": "relaxed structure and formation energy", "method": {"name": "r²SCAN", "program": "dft", "known_error": "On alloys and other crystals with few anions or none in our tests, it missed measured formation enthalpies by 0.05 eV per atom and volumes by 1.5% on average. Its competing phases and elements may have used any of our builds. Put on one zero, their energies agreed within 0.13 meV per atom in nine of ten, but about one magnetic run in fifty ended in another state."}, "notes": ["A learned potential took the relaxation's first steps, and DFT finished it. No distortion of lower symmetry was looked for, except any that an order of spins or orbitals brings, so the crystal may be unstable against one.", "The hull is built from a list of measured and predicted phases of these elements, in the same method. Most of those were relaxed by a learned potential and then loosely by DFT, which in a few left the potential's cell as it was.", "The states at the Fermi level are averaged over about 0.1 eV.", "A label such as Zn1 counts that element's sites, in the structure's order.", "The formation energy is relative to double hcp La, hcp Zn and tetragonal In.", "Our list of phases has no other structure of this formula, so none was compared."], "structure": {"cell": {"a": 9.212, "c": 13.34}, "sites": [["La", "6c", 0, 0, 0.341], ["Zn", "9d", 0.5, 0, 0.5], ["Zn", "18f", 0.3022, 0, 0], ["Zn", "18h", 0.1602, 0.8398, 0.4895], ["In", "6c", 0, 0, 0.1039]], "relaxed_in": "r²SCAN", "before_relaxation": {"source": "a calculated one from the Alexandria database", "space_group": "R-3m", "cell": {"a": 9.353, "c": 13.442}, "sites": [["La", "6c", 0, 0, 0.3414], ["Zn", "9d", 0.5, 0, 0.5], ["Zn", "18f", 0.305, 0, 0], ["Zn", "18h", 0.1596, 0.8404, 0.4889], ["In", "6c", 0, 0, 0.1042]]}}, "values": {"formation_energy_eV_per_atom": -0.272, "energy_above_hull_meV_per_atom": 46, "cohesive_energy_eV_per_atom": 2.1, "band_gap_eV": 0.0, "states_at_fermi_level_per_eV_per_atom": 0.21, "unenhanced_sommerfeld_coefficient_mJ_per_K2_per_mol_of_atoms": 0.51, "density_g_per_cm3": 7.56, "volume_Å3_per_atom": 17.2, "magnetic_order": "none", "dimensions_of_bonding": 3, "is_polar": false, "nearest_neighbours_Å": {"Zn–Zn": 2.57, "In–In": 2.77, "La–In": 3.16}, "neighbours": {"La": "1 In at 3.16 Å and 18 Zn at 3.23 to 3.53 Å", "Zn1": "8 Zn (4 at 2.63 and 4 at 2.72 Å), 2 In at 2.79 Å and 2 La at 3.53 Å [icosahedron]", "Zn2": "8 Zn (2 at 2.63, 4 at 2.77 and 2 at 2.78 Å), 2 In at 3.11 Å and 2 La at 3.23 Å", "Zn3": "8 Zn (2 at 2.57, 2 at 2.72 and 4 at 2.77 Å), 1 In at 2.93 Å and 3 La (1 at 3.23, 1 at 3.41 and 1 at 3.52 Å) [distorted icosahedron]", "In": "1 In at 2.77 Å, 12 Zn (3 at 2.79, 3 at 2.93 and 6 at 3.11 Å) and 1 La at 3.16 Å"}, "lowest_mixture_of_other_formulas": [{"formula": "LaZn13", "space_group": "Fm-3c", "share_of_atoms": 0.737, "formation_energy_eV_per_atom": -0.249, "structure_is_from": "the Materials Project"}, {"formula": "LaZn2In2", "space_group": "I4/mmm", "share_of_atoms": 0.263, "formation_energy_eV_per_atom": -0.514, "structure_is_by_analogy": true}], "energy_above_that_mixture_meV_per_atom": 46}, "notes_on_the_results": {"notes": ["No lower state came from starting with parallel spins.", "Its electrons could fill whole bands, but these overlap the next by at least 0.92 eV."]}, "run_times": {"relaxation_and_ground_state": ["The learned potential PET-MAD, first guess at the structure, which DFT may not use (19 atoms): 14 s on 4 vCPUs (AMD EPYC).", "r²SCAN single point, 2 runs (19 atoms): 8 s (32 k-points, spin-polarised) and 19 s (108 k-points, light settings) on 4 vCPUs.", "r²SCAN single point, 3 runs (19 atoms): from 6 s to 8 s (both of those: 108 k-points, spin-polarised, light settings) on 16 vCPUs, summing to 21 s.", "r²SCAN relaxation, 2 runs (19 atoms, 5 steps): 10 s (112 k-points) and 15 s (7×7×7 k-mesh) on 16 vCPUs (AMD EPYC).", "r²SCAN single point with band energies (19 atoms, 175 k-points, bands at 100 k-points): 33 s on 16 vCPUs (Intel Xeon).", "Together these used 24 vCPU-minutes."]}}